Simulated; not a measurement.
{"series": "Ru in conducting carbides, on a non-metal's site", "what_changes": "the host", "about": "These values are gathered from the members' own records, and the series may have further members that aren't given here. A pair of members is compared in the methods that have both. The methods disagree on it if two put it in opposite orders, each by more than any stated margin, and it's otherwise too close to tell if one is within that margin. Signs are counted likewise. A percentage is null where the mean size is within the margin. Agreement between methods doesn't show that they're right.", "quantities": [{"quantity": "the solution energy from the guest's element, with the replaced atom going to its own pure element, in eV", "methods_and_checks": [{"for": ["TiC (C site)", "Ti₂AlC (C site)", "Ti₃SiC₂ (C site)", "Ti₃SiC₂ (Si site)", "V₂AlC (C site)", "ZrC (C site)", "NbC (C site)", "Mo₂C (C site)", "hexagonal MoC (C site)", "HfC (C site)", "TaC (C site)", "Ta₂AlC (C site)", "Ta₂C (C site)", "WC (C site)", "W₂C (C site)"], "about": "Calculated in the DFT code at 0 K, at r²SCAN's structures, which began from a learned potential's search. The other methods are single points. These solution energies haven't been checked against measurements."}, {"for": ["VC (C site)"], "about": "The other methods are single points. These solution energies haven't been checked against measurements."}], "members": [{"member": "TiC (C site)", "r²SCAN": 6.08, "PBEsol": 5.95, "RPBE": 5.62, "optB86b-vdW": 5.98}, {"member": "Ti₂AlC (C site)", "r²SCAN": 5.88, "PBEsol": 5.71, "RPBE": 5.49, "optB86b-vdW": 5.64}, {"member": "Ti₃SiC₂ (C site)", "r²SCAN": 5.66, "PBEsol": 5.74, "RPBE": 5.31, "optB86b-vdW": 5.65}, {"member": "Ti₃SiC₂ (Si site)", "r²SCAN": 0.72, "PBEsol": 1.43, "RPBE": 0.88, "optB86b-vdW": 1.18}, {"member": "VC (C site)"}, {"member": "V₂AlC (C site)", "r²SCAN": 5.75, "PBEsol": 5.8, "RPBE": 5.33, "optB86b-vdW": 5.62}, {"member": "ZrC (C site)", "r²SCAN": 6.35, "PBEsol": 6.33, "RPBE": 6.06, "optB86b-vdW": 6.29}, {"member": "NbC (C site)", "note": "Its own record lists a doubt.", "r²SCAN": 4.85, "PBEsol": 4.95, "RPBE": 4.76, "optB86b-vdW": 4.87}, {"member": "Mo₂C (C site)", "r²SCAN": 5.04, "PBEsol": 5.39, "RPBE": 5.01, "optB86b-vdW": 5.14}, {"member": "hexagonal MoC (C site)", "note": "Its own record lists a doubt.", "r²SCAN": 6.92, "PBEsol": 7.11, "RPBE": 6.67, "optB86b-vdW": 6.91}, {"member": "HfC (C site)", "r²SCAN": 6.98, "PBEsol": 6.95, "RPBE": 6.6, "optB86b-vdW": 6.85}, {"member": "TaC (C site)", "r²SCAN": 5.56, "PBEsol": 5.57, "RPBE": 5.39, "optB86b-vdW": 5.47}, {"member": "Ta₂AlC (C site)", "r²SCAN": 7.2, "PBEsol": 7.2, "RPBE": 6.83, "optB86b-vdW": 7.05}, {"member": "Ta₂C (C site)", "r²SCAN": 7.21, "PBEsol": 7.06, "RPBE": 6.78, "optB86b-vdW": 6.96}, {"member": "WC (C site)", "r²SCAN": 7.83, "PBEsol": 7.92, "RPBE": 7.56, "optB86b-vdW": 7.79}, {"member": "W₂C (C site)", "r²SCAN": 4.44, "PBEsol": 4.79, "RPBE": 4.43, "optB86b-vdW": 4.52}]}, {"quantity": "the migration barrier of the guest and a vacancy as a pair, along the easiest direction, in eV", "methods_and_checks": [{"for": ["TiC (C site)", "Ti₃SiC₂ (Si site)", "ZrC (C site)", "NbC (C site)", "hexagonal MoC (C site)", "HfC (C site)", "TaC (C site)", "WC (C site)"], "about": "Calculated in the DFT code at 0 K, at r²SCAN's structures, which began from a learned potential's search. The other methods are single points. In compounds, activation energies were on average 51% off the measured ones, and 9 of 10 were too high. That misses our mark for the values."}, {"for": ["VC (C site)"], "about": "The other methods are single points. In compounds, activation energies were on average 51% off the measured ones, and 9 of 10 were too high. That misses our mark for the values."}], "members": [{"member": "TiC (C site)", "r²SCAN": 2.64, "PBEsol": 2.49, "RPBE": 2.3, "optB86b-vdW": 2.56}, {"member": "Ti₃SiC₂ (Si site)", "note": "Its own record lists a doubt.", "r²SCAN": 0.76, "PBEsol": 0.76, "RPBE": 0.74, "optB86b-vdW": 0.73}, {"member": "VC (C site)"}, {"member": "ZrC (C site)", "r²SCAN": 2.39, "PBEsol": 2.24, "RPBE": 2.11, "optB86b-vdW": 2.33}, {"member": "NbC (C site)", "note": "Its own record lists a doubt.", "r²SCAN": 2.45, "PBEsol": 2.41, "RPBE": 2.21, "optB86b-vdW": 2.43}, {"member": "hexagonal MoC (C site)", "note": "A host atom's hop limits the path, and atoms can take wrong sites well under its top. Cycles with two host atoms on wrong sites weren't tried, so the barrier is an upper bound. Its own record lists a doubt.", "r²SCAN": 3.16, "PBEsol": 2.98, "RPBE": 2.84, "optB86b-vdW": 3.01}, {"member": "HfC (C site)", "r²SCAN": 2.84, "PBEsol": 2.58, "RPBE": 2.49, "optB86b-vdW": 2.7}, {"member": "TaC (C site)", "r²SCAN": 2.78, "PBEsol": 2.73, "RPBE": 2.54, "optB86b-vdW": 2.73}, {"member": "WC (C site)", "note": "A host atom's hop limits the path, and atoms can take wrong sites well under its top. Cycles with two host atoms on wrong sites weren't tried, so the barrier is an upper bound. Its own record lists a doubt.", "r²SCAN": 3.87, "PBEsol": 3.54, "RPBE": 3.48, "optB86b-vdW": 3.6}]}, {"quantity": "the activation energy at a fixed concentration of vacancies, in eV", "methods_and_checks": [{"for": ["TiC (C site)", "Ti₃SiC₂ (Si site)", "ZrC (C site)", "NbC (C site)", "hexagonal MoC (C site)", "HfC (C site)", "TaC (C site)", "WC (C site)"], "about": "Calculated in the DFT code at 0 K, at r²SCAN's structures, which began from a learned potential's search. The other methods are single points. In compounds, activation energies were on average 51% off the measured ones, and 9 of 10 were too high. That misses our mark for the values."}, {"for": ["VC (C site)"], "about": "The other methods are single points. In compounds, activation energies were on average 51% off the measured ones, and 9 of 10 were too high. That misses our mark for the values."}], "members": [{"member": "TiC (C site)", "r²SCAN": 1.91, "PBEsol": 1.85, "RPBE": 1.68, "optB86b-vdW": 1.9}, {"member": "Ti₃SiC₂ (Si site)", "note": "Its own record lists a doubt.", "r²SCAN": 0.75, "PBEsol": 0.7, "RPBE": 0.72, "optB86b-vdW": 0.7}, {"member": "VC (C site)"}, {"member": "ZrC (C site)", "r²SCAN": 1.78, "PBEsol": 1.61, "RPBE": 1.51, "optB86b-vdW": 1.75}, {"member": "NbC (C site)", "note": "Its own record lists a doubt.", "r²SCAN": 2.45, "PBEsol": 2.37, "RPBE": 2.17, "optB86b-vdW": 2.39}, {"member": "hexagonal MoC (C site)", "note": "A host atom's hop limits the path, and atoms can take wrong sites well under its top. Cycles with two host atoms on wrong sites weren't tried, so the barrier is an upper bound. Its own record lists a doubt.", "r²SCAN": 1.78, "PBEsol": 1.55, "RPBE": 1.54, "optB86b-vdW": 1.6}, {"member": "HfC (C site)", "r²SCAN": 2.3, "PBEsol": 2.01, "RPBE": 1.96, "optB86b-vdW": 2.17}, {"member": "TaC (C site)", "r²SCAN": 2.69, "PBEsol": 2.61, "RPBE": 2.4, "optB86b-vdW": 2.61}, {"member": "WC (C site)", "note": "A host atom's hop limits the path, and atoms can take wrong sites well under its top. Cycles with two host atoms on wrong sites weren't tried, so the barrier is an upper bound. Its own record lists a doubt.", "r²SCAN": 2.6, "PBEsol": 2.25, "RPBE": 2.24, "optB86b-vdW": 2.25}]}, {"quantity": "the binding energy of the lowest pair of the guest and a vacancy, positive where they attract, in eV", "methods_and_checks": [{"for": ["TiC (C site)", "Ti₃SiC₂ (Si site)", "ZrC (C site)", "NbC (C site)", "hexagonal MoC (C site)", "HfC (C site)", "TaC (C site)", "WC (C site)"], "about": "Calculated in the DFT code at 0 K, at r²SCAN's structures, which began from a learned potential's search. The other methods are single points. In compounds, activation energies were on average 51% off the measured ones, and 9 of 10 were too high. That misses our mark for the values."}, {"for": ["VC (C site)"], "about": "The other methods are single points. In compounds, activation energies were on average 51% off the measured ones, and 9 of 10 were too high. That misses our mark for the values."}], "members": [{"member": "TiC (C site)", "r²SCAN": 0.74, "PBEsol": 0.64, "RPBE": 0.62, "optB86b-vdW": 0.66}, {"member": "Ti₃SiC₂ (Si site)", "note": "Its own record lists a doubt.", "r²SCAN": 0.01, "PBEsol": 0.06, "RPBE": 0.03, "optB86b-vdW": 0.03}, {"member": "VC (C site)"}, {"member": "ZrC (C site)", "r²SCAN": 0.61, "PBEsol": 0.63, "RPBE": 0.61, "optB86b-vdW": 0.58}, {"member": "NbC (C site)", "note": "Its own record lists a doubt.", "r²SCAN": 0.01, "PBEsol": 0.04, "RPBE": 0.04, "optB86b-vdW": 0.03}, {"member": "hexagonal MoC (C site)", "note": "A host atom's hop limits the path, and atoms can take wrong sites well under its top. Cycles with two host atoms on wrong sites weren't tried, so the barrier is an upper bound. Its own record lists a doubt.", "r²SCAN": 1.38, "PBEsol": 1.42, "RPBE": 1.3, "optB86b-vdW": 1.4}, {"member": "HfC (C site)", "r²SCAN": 0.55, "PBEsol": 0.57, "RPBE": 0.53, "optB86b-vdW": 0.54}, {"member": "TaC (C site)", "r²SCAN": 0.1, "PBEsol": 0.12, "RPBE": 0.13, "optB86b-vdW": 0.12}, {"member": "WC (C site)", "note": "A host atom's hop limits the path, and atoms can take wrong sites well under its top. Cycles with two host atoms on wrong sites weren't tried, so the barrier is an upper bound. Its own record lists a doubt.", "r²SCAN": 1.27, "PBEsol": 1.3, "RPBE": 1.24, "optB86b-vdW": 1.35}]}]}